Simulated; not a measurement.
{"formula": "Fe6CoIr", "space_group": "P4/mmm", "property": "relaxed structure and formation energy", "method": {"name": "r²SCAN", "program": "dft", "known_error": "On magnetic metals in our tests, it missed measured formation enthalpies by 0.08 eV per atom and volumes by 2% on average. Its competing phases and elements may have used any of our builds. Put on one zero, their energies agreed within 0.13 meV per atom in nine of ten, but about one magnetic run in fifty ended in another state."}, "notes": ["A learned potential took the relaxation's first steps, and DFT finished it. No distortion of lower symmetry was looked for, except any that an order of spins or orbitals brings, so the crystal may be unstable against one.", "The values with spin–orbit coupling rest on a further run, with no atom moved and the spins started along c. All the others leave it out.", "The hull is built from a list of measured and predicted phases of these elements, in the same method. Most of those were relaxed by a learned potential and then loosely by DFT, which in a few left the potential's cell as it was.", "In our tests the cohesive energies of 22 transition metals missed by 0.4 eV per atom on average, and a compound carries its elements' errors in proportion.", "The states at the Fermi level are averaged over about 0.1 eV.", "A label such as Fe1 counts that element's sites, in the structure's order.", "The formation energy is relative to ferromagnetic bcc Fe, ferromagnetic fcc Co (lower in r²SCAN than its usual form) and fcc Ir.", "Our list of phases has no other structure of this formula, so none was compared.", "r²SCAN puts the magnetic metals Cr, Fe and Co too low in energy beside many of their compounds, so one that has been made can seem unstable, most of all where that element is among its competing phases. In our tests, the formation energies of CoSb, Co₂P, Zr₂Co, HfCo₂, FeGe, FeSi and Cr₃Si lay about 0.1 to 0.2 eV per atom above measured ones, but those of Pt's alloys with Cr or Fe (CrPt₃, FePt, FePt₃ and Fe₃Pt) lay about as far below.", "The magnetic orders were compared without spin–orbit coupling, which is strong on Ir, and can change which is lowest.", "r²SCAN can give a metal moments that are too large, or that the real one lacks, and can choose the wrong order."], "values": {"formation_energy_eV_per_atom": -0.14, "energy_above_hull_meV_per_atom": 10, "cohesive_energy_eV_per_atom": 5.12, "band_gap_eV": 0.0, "states_at_fermi_level_per_eV_per_atom": 0.31, "unenhanced_sommerfeld_coefficient_mJ_per_K2_per_mol_of_atoms": 0.73, "density_g_per_cm3": 10.06, "volume_Å3_per_atom": 12.09, "magnetic_order": "ferromagnetic", "kind_of_order_is_decided_in_this_method": true, "net_moment_μB_per_formula_unit": 19.24, "formation_energy_with_spin_orbit_eV_per_atom": -0.14, "band_gap_with_spin_orbit_eV": 0.0, "states_at_fermi_level_with_spin_orbit_per_eV_per_atom": 0.32, "dimensions_of_bonding": 3, "is_polar": false, "nearest_neighbours_Å": {"Fe–Co": 2.47, "Fe–Fe": 2.47, "Fe–Ir": 2.53}, "neighbours": {"Fe1": "8 Fe at 2.53 Å, 2 Co at 2.89 Å and 4 Ir at 2.89 Å", "Fe2": "8 Fe at 2.47 Å, 2 Ir at 2.89 Å and 4 Co at 2.89 Å", "Fe3": "9 Fe at 2.47 to 2.89 Å, 2 Co at 2.47 Å and 2 Ir at 2.53 Å", "Co": "14 Fe (8 at 2.47 and 6 at 2.89 Å)", "Ir": "14 Fe (8 at 2.53 and 6 at 2.89 Å)"}, "lowest_mixture_of_other_formulas": [{"formula": "Fe13Ir3", "space_group": "P4/mmm", "share_of_atoms": 0.667, "formation_energy_eV_per_atom": -0.133, "structure_is_by_analogy": true}, {"formula": "Fe5Co3", "space_group": "Im-3m", "share_of_atoms": 0.333, "formation_energy_eV_per_atom": -0.182, "structure_is_from": "the Materials Project"}], "energy_above_that_mixture_meV_per_atom": 10}, "structure": {"cell": {"a": 4.09, "c": 5.782}, "sites": [["Fe", "1a", 0, 0, 0], ["Fe", "1d", 0.5, 0.5, 0.5], ["Fe", "4i", 0, 0.5, 0.259], ["Co", "1b", 0, 0, 0.5], ["Ir", "1c", 0.5, 0.5, 0]], "relaxed_in": "r²SCAN", "before_relaxation": {"source": "a calculated one from the Open Quantum Materials Database", "space_group": "P4/mmm", "cell": {"a": 4.076, "c": 5.749}, "sites": [["Fe", "1a", 0, 0, 0], ["Fe", "1d", 0.5, 0.5, 0.5], ["Fe", "4i", 0, 0.5, 0.2593], ["Co", "1b", 0, 0, 0.5], ["Ir", "1c", 0.5, 0.5, 0]]}}, "run_times": {"relaxation_and_ground_state": ["The learned potential PET-OMat, first guess at the structure, which DFT may not use (8 atoms): 7 s on 4 vCPUs (Intel Xeon).", "r²SCAN single point, 15 runs (8 atoms): from 9 s (96 k-points, spin-polarised) to 27 s (490 k-points, spin-polarised, light settings) on 4 vCPUs, summing to 4.1 min.", "r²SCAN single point, 8 runs (16 atoms, spin-polarised): from 13 s (250 k-points, light settings) to 32 s (432 k-points) on 16 vCPUs, summing to 2.6 min.", "r²SCAN relaxation, 4 runs (spin-polarised): from 11 s (8 atoms, 392 k-points, 5 steps) to 84 s (16 atoms, 200 k-points, 15 steps) on 16 vCPUs (AMD EPYC), summing to 2.2 min.", "r²SCAN single point, 3 runs (8 atoms, spin-polarised): from 52 s to 3.0 min (both of those: 490 k-points, light settings) on 4 vCPUs (AMD EPYC), summing to 5.5 min.", "r²SCAN relaxation, 2 runs (8 atoms, spin-polarised): 55 s (392 k-points, 6 steps) and 2.5 min (864 k-points, 9 steps) on 16 vCPUs (AMD EPYC).", "r²SCAN single point with band energies (8 atoms, 864 k-points, bands at 205 k-points, spin-polarised): 17 s on 16 vCPUs (AMD EPYC).", "r²SCAN single point with density of states (8 atoms, 245 k-points, 1,960-point k-mesh for the density of states, spin-polarised): 12 s on 16 vCPUs (AMD EPYC).", "r²SCAN+SOC single point with density of states (8 atoms, 245 k-points, 1,960-point k-mesh for the density of states): 26 s on 16 vCPUs (AMD EPYC).", "Together these used 3.1 vCPU-hours."]}}